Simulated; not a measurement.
{"property": "adsorption energy", "adsorbate": "C4F8", "adsorbate_name": "octafluorocyclobutane", "adsorbate_formula": "C4F8", "surface": "bare Al(111)", "series": ["Adsorption of the fluorocarbons on bare Al(111), changing the carbon frame", "Adsorption of C4F8 on the close-packed faces of bare metals, changing the metal"], "definition": "The energy of the slab with one adsorbate, less those of the relaxed clean slab and the free adsorbate, so that a negative one means binding. It has no zero-point, thermal or spin–orbit term.", "method": "Plane-wave PAW DFT, with a dipole correction and Gaussian smearing of 0.2 eV, extrapolated to none. r²SCAN+rVV10 relaxed the slabs at a cutoff of 570 eV with a shifted 2×2 mesh, and their energies are single points with a Γ-centred 3×3 mesh. rev-vdW-DF2 and vdW-DF2 each relaxed the lowest structure and its references again, with no search of its own (so a looser form may be lower in it) and with the slab scaled to its own lattice, at 510 eV (570 for vdW-DF2). The free adsorbate is in a box, at Γ with 0.01 eV of smearing, relaxed from a conformer that the learned potential OrbMol chose. The DFT code's cutoffs are the middle of a smooth edge, and its single points have its search for lower electronic states. The slab's runs have no spin.", "slab": "The slab was cut from the bulk crystal, with 4 atomic layers. The lowest 2 are held at the bulk's places. Its cell has 64 Al, and one adsorbate on one side, which is 0.91 per nm².", "search": "The learned potential PET-MAD with D3 and another learned potential proposed poses from 240 starts and 48 further moves. DFT took a few steps in 10 trials, and went on to relax 4. The search was for the whole molecule, and didn't look for its reactions, whose products may lie much lower. Starts were put in contact, so a barrier may lie between the gas and a structure here.", "known_errors": "Against 16 measured energies of NH₃ and small organic molecules on Cu, Ag, Au and Pt, r²SCAN+rVV10 failed our check. It missed them by 0.22 eV on average (31% of their mean), always binding too strongly, and changes between like cases by 0.22 eV (42%). The other methods' errors in the energies were 11% in rev-vdW-DF2, 34% in vdW-DF2 and 55% in RPBE (4 cases). None of those adsorbates had F. Against the RPA on its own structures, on Cu, Ru, Mo and TiN, r²SCAN+rVV10 bound molecules more strongly by 0.42 eV on average (44%, in 38 cases), and atoms and radicals by 0.45 eV (12%, in 17). rev-vdW-DF2 did so by 21% and 13%. In 70 random cases, two searches that were at least as thorough as this one differed by over 0.05 eV in five (by up to 1.2 eV, or about 50%), and in a sixth only one of them found a minimum with the molecule whole. So a lower structure is missed in a few per cent or more. In 25 cases, 1.3 to 2 times the area moved the energy by 0.02 eV on average (1%), and 0.19 at most. On ten metallic faces two more held layers moved CO's and O's energies by 0.06 eV on average (2%), and by 0.13 at most.", "adsorption_energy_eV": {"r²SCAN+rVV10": -0.29, "rev-vdW-DF2": -0.26, "vdW-DF2": -0.32}, "agreement": "The 3 functionals agree on the sign. They span 0.06 eV, or 21% of r²SCAN+rVV10's value.", "in_r²SCAN+rVV10": {"geometry": {"about": "A bond here is a distance within 0.4 Å of the sum of two covalent radii, or 0.3 Å with H.", "binding": "No atom of it is within bonding distance of the surface, and it has no ordinary hydrogen bond.", "pair_that_comes_nearest_to_a_bond_ang": {"adsorbate F to surface Al": 3.51}, "height_of_its_lowest_F_over_the_outermost_Al_ang": 3.41, "largest_move_in_the_slab_but_for_H_ang": {"Al": 0.02}, "shortest_distance_to_its_periodic_images_ang": 7.7}, "parts_of_the_energy_eV": {"straining_the_slab": 0.0, "straining_the_adsorbate": 0.01, "joining_the_two_in_those_shapes": -0.3}, "rVV10's_term_within_the_whole_eV": -0.23, "bader_charges_e": {"warning": "Some basins in these runs were ill defined or lay off the nuclei, so these charges are less sure than usual.", "net_on_the_adsorbate's_atoms": -0.08}, "dipole_of_the_free_adsorbate_debye": 0.0, "work_function_clean_and_covered_eV": [4.17, 4.09], "structure": {"about": "In Å, from the slab's nearest atom, with z along the outward normal.", "cell_ang": [[11.281, 0.0, 0.0], [-5.641, 9.77, 0.0], [0.0, 0.0, 28.0]], "adsorbate": ["F -0.30 3.26 3.44", "C -0.11 2.52 4.54", "F -0.31 3.27 5.63", "C 1.26 1.74 4.54", "F 2.00 1.94 3.46", "F 1.98 1.93 5.64", "C 0.47 0.37 4.54", "F 0.67 -0.37 5.62", "F 0.67 -0.36 3.43", "C -0.89 1.16 4.54", "F -1.64 0.96 3.45", "F -1.62 0.96 5.64"], "nearest_atoms_of_the_slab": ["Al 0.00 0.00 0.00", "Al 1.41 2.44 0.00", "Al -1.41 2.44 0.01", "Al -2.82 0.00 0.02", "Al 0.00 4.88 0.02", "Al 2.82 0.00 0.02", "Al 1.41 -2.44 0.03", "Al 4.23 2.44 0.03", "Al -1.41 -2.44 0.02", "Al -4.23 2.44 0.03"]}}, "as_the_other_functionals_relaxed_it": {"rev-vdW-DF2": {"lattice_longer_by_percent": 1.3, "distance_from_its_F_to_Al_ang": 3.68}, "vdW-DF2": {"lattice_longer_by_percent": 2.6, "distance_from_its_F_to_Al_ang": 3.51}}, "orbital_levels_from_the_vacuum_eV": {"about": "An empty level within 1.2 eV of the vacuum is left out.", "r²SCAN+rVV10": {"free_adsorbate": {"highest_filled": -8.22, "lowest_empty": -1.9}}}, "runs_below": "They are those on the slab with its adsorbate, and any that ran out of memory. The references' had like inputs, and are left out with their warnings. The first steps were stopped after six on purpose, which the DFT code can call a failure.", "run_times": ["relaxations with a learned potential, and not DFT (76 atoms): 38 s on one shared H100.", "search for poses with the learned potential PET-MAD-S 1.6.0 and D3 (76 atoms): 1,749 s on 16 vCPUs (AMD EPYC).", "r²SCAN+rVV10 first steps from several poses in the DFT code, 3 runs (76 atoms): 228 to 485 s each on 8 vCPUs (AMD EPYC, Intel Xeon).", "r²SCAN+rVV10 relaxation, 4 runs (76 atoms): 26 to 157 s each on 8 vCPUs (AMD EPYC, Intel Xeon).", "r²SCAN+rVV10 single point, 4 runs (76 atoms): 76 to 177 s each on 8 vCPUs (Intel Xeon).", "rev-vdW-DF2 relaxation (76 atoms): 115 s on 8 vCPUs (Intel Xeon).", "rev-vdW-DF2 single point (76 atoms): 35 s on 8 vCPUs (AMD EPYC).", "vdW-DF2 relaxation (76 atoms): 171 s on 8 vCPUs (Intel Xeon).", "vdW-DF2 single point (76 atoms): 38 s on 8 vCPUs (AMD EPYC)."]}